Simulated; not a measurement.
{"formula": "NbSe2Cl2", "space_group": "P-1", "property": "Bader charges", "method": {"name": "r²SCAN+rVV10, with Bader's analysis of the density", "program": "our DFT code", "known_error": "In our tests on over 100 crystals, our DFT code's and VASP's mean charges of an element differed by 0.01 e in the median, and by about 0.3 e at most, in perchlorates, where our DFT code's match a calculation with all the electrons."}, "notes": ["A Bader charge is not an oxidation state: in a salt it's usually smaller, and in an alloy it also counts how the atoms share the space.", "Our own script averages the atoms' charges, and gives any maximum of the density on a bond between two like atoms of a non-metal or metalloid to those atoms.", "The remaining notes are on the crystal's structure and ground state.", "The gap in r²SCAN+rVV10 is typically 20 to 30% too narrow, by our tests."], "structure": {"cell": {"a": 6.346, "b": 6.54, "c": 7.294, "alpha": 66.94, "beta": 68.6, "gamma": 60.99}, "sites": [["Nb", "2i", 0.128, 0.2427, -0.0001], ["Se", "2i", 0.0837, 0.6048, 0.6672], ["Se", "2i", 0.2684, 0.4539, 0.1455], ["Cl", "2i", 0.1594, 0.9871, 0.7836], ["Cl", "2i", 0.4229, 0.8534, 0.2175]], "relaxed_in": "r²SCAN+rVV10", "starting_structure": "a measured one from the Crystallography Open Database"}, "values": {"mean_charges_e": {"Nb": 1.74, "Se": -0.24, "Cl": -0.63}, "mean_basin_volumes_Å3": {"Nb": 12.6, "Se": 26.7, "Cl": 26.1}}, "ground_state": {"method": "r²SCAN+rVV10", "program": "our DFT code", "energy_above_hull_meV_per_atom": 0, "magnetic_order": "none"}, "run_times": {"this_property": ["Our DFT code, r²SCAN+rVV10 single point with Bader charges (10 atoms, 180 k-points): 16 s on 16 vCPUs (AMD EPYC)."]}}